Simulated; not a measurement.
{"formula": "Rb4BeBr6", "space_group": "Cm", "property": "band gap", "method": {"name": "HSE06, without phonons or spin–orbit coupling, but for the values that name the coupling", "program": "dft"}, "notes": ["Coordinates of k are in the reciprocal axes of the conventional cell."], "caution": "The crystal's structure or ground state is in some doubt; see the notes after the results.", "values": {"band_gap_eV": 5.09, "gap_type": "direct", "valence_top_at": "Γ", "conduction_bottom_at": "Γ", "least_direct_gap_eV": 5.09, "band_gap_with_spin_orbit_eV": 5.0}, "structure": {"cell": {"a": 13.563, "b": 6.953, "c": 9.646, "beta": 120.5}, "sites": [["Rb", "2a", 0, 0, 0], ["Rb", "2a", 0.2182, 0, 0.7801], ["Rb", "2a", 0.4126, 0, 0.5041], ["Rb", "2a", 0.6672, 0, 0.3501], ["Be", "2a", 0.6929, 0, 0.9827], ["Br", "2a", 0.1406, 0, 0.3968], ["Br", "2a", 0.511, 0, 0.9265], ["Br", "2a", 0.6996, 0, 0.7573], ["Br", "2a", 0.9384, 0, 0.6186], ["Br", "4b", 0.2787, 0.2493, 0.1235]], "relaxed_in": "r²SCAN+rVV10", "starting_structure": "a calculated one from the Alexandria database"}, "ground_state": {"method": "r²SCAN+rVV10", "program": "dft", "energy_above_hull_meV_per_atom": 59, "band_gap_eV": 4.47, "magnetic_order": "none"}, "notes_on_the_results": {"notes": ["The valence bands are as high at a point near k = (0, 0.22, 0), to within 0.01 eV.", "The gap with spin–orbit coupling is HSE06's, less the 0.09 eV that the coupling takes from the gap in r²SCAN on this structure.", "The remaining notes are on the crystal's structure and ground state.", "The crystal's relaxation moved far from the starting structure."], "on_the_method": {"known_error": "In our tests on ten ionic halides to which it gave 4 to 6 eV, HSE06 was 1.1 to 2.6 eV narrower than the measured band gap."}}, "run_times": {"this_property": ["HSE06 single point with band energies (11 atoms, 16 k-points, bands at 4 k-points): 19 s on 16 vCPUs (Intel Xeon).", "r²SCAN single point, 2 runs (11 atoms): 15 s (30 k-points) and 34 s (108 k-points) on 4 vCPUs (Intel Xeon).", "r²SCAN single point with band energies (11 atoms, 30 k-points, bands at 73 k-points): 13 s on 16 vCPUs (Intel Xeon).", "r²SCAN single point with band energies (11 atoms, 30 k-points, bands at 14 k-points): 19 s on 4 vCPUs (Intel Xeon).", "r²SCAN+SOC single point with band energies (11 atoms, 30 k-points, with a search for the band edges over many further k-points): 53 s on 16 vCPUs (Intel Xeon).", "Together these used 27 vCPU-minutes.", "Of these, the runs added for a study of the band edges with spin–orbit coupling (methods run: r²SCAN, r²SCAN+SOC) used 22 vCPU-minutes.", "A calculation may also rest on runs that weren't added for it."]}}